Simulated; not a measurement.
{"formula": "Mn3Te8", "space_group": "R-3", "property": "a calculation that gave no result", "of": {"calculation": "magnetocrystalline anisotropy", "settings": {"functional": "r2SCAN", "self-consistent": false}}, "method": {"name": "magnetocrystalline anisotropy, for the crystal as relaxed in r²SCAN+rVV10", "program": "dft"}, "notes": ["The remaining notes are on the crystal's structure and ground state.", "r²SCAN+rVV10 can give a metal moments that are too large, or that the real one lacks, and can choose the wrong order."], "structure": {"cell": {"a": 9.706, "c": 11.46}, "sites": [["Mn", "9d", 0.5, 0, 0.5], ["Te", "6c", 0, 0, 0.1205], ["Te", "18f", -0.0131, 0.2398, 0.623]], "relaxed_in": "r²SCAN+rVV10", "starting_structure": "a calculated one from the Alexandria database"}, "ground_state": {"method": "r²SCAN+rVV10", "program": "dft", "energy_above_hull_meV_per_atom": 40, "magnetic_order": "ferromagnetic"}, "notes_on_the_results": {"notes": ["The anisotropy is not settled, since spin–orbit coupling cants the spins or mixes the levels too strongly for second variation to hold. Second variation gives K = −222.57 MJ/m³, which isn't given as a value. Spin–orbit coupling is added to the collinear state by second variation. In r²SCAN the spin moments within atomic spheres are Mn 4.25, Te2 −0.05 μB. The net spin moment gives μ₀M = 0.49 T. The finest k-mesh has 1,024 points, with 172 empty bands and a smearing of 0.1 eV."]}, "run_times": {"this_calculation": ["r²SCAN single point with force-theorem magnetic anisotropy, 2 runs (11 atoms, 128 k-points, spin-polarised): 61 s and 3.4 min (1,024-point k-mesh for the non-self-consistent bands) on 16 vCPUs (Intel Xeon).", "pymatgen, Ewald sums of magnetic dipoles: 2 s on 4 vCPUs (AMD EPYC).", "Together these used 70 vCPU-minutes."]}}